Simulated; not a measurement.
{"formula": "ZrTi2Rh3", "space_group": "P4/mmm", "property": "Bader charges", "method": {"name": "r²SCAN, with Bader's analysis of the density", "program": "our DFT code", "known_error": "In our tests on over 100 crystals, our DFT code's and VASP's mean charges of an element differed by 0.01 e in the median, and by about 0.3 e at most, in perchlorates, where our DFT code's match a calculation with all the electrons."}, "notes": ["Sites are numbered by element in the order of the structure's list, and are given only where an element's atoms differ by 0.05 e or more.", "A Bader charge is not an oxidation state: in a salt it's usually smaller, and in an alloy it also counts how the atoms share the space.", "Our own script averages the atoms' charges, and gives any maximum of the density on a bond between two like atoms of a non-metal or metalloid to those atoms.", "Electrons between the atoms, as in an electride, count as an atom's unless the density has a maximum there."], "caution": "The crystal's structure or ground state is in some doubt; see the notes after the results.", "values": {"mean_charges_e": {"Zr": 1.36, "Ti": 1.49, "Rh": -1.45}, "charges_of_unlike_sites_e": {"Rh1": -1.41, "Rh2": -1.47}, "mean_basin_volumes_Å3": {"Zr": 14.8, "Ti": 9.2, "Rh": 20.3}}, "structure": {"cell": {"a": 3.035, "c": 10.214}, "sites": [["Zr", "1a", 0, 0, 0], ["Ti", "2g", 0, 0, 0.3412], ["Rh", "1d", 0.5, 0.5, 0.5], ["Rh", "2h", 0.5, 0.5, 0.2006]], "relaxed_in": "r²SCAN", "starting_structure": "a calculated one from the Alexandria database"}, "ground_state": {"method": "r²SCAN", "program": "our DFT code", "energy_above_hull_meV_per_atom": 28, "magnetic_order": "ferromagnetic", "kind_of_order_is_decided_in_this_method": false}, "notes_on_the_results": {"notes": ["The remaining notes are on the crystal's structure and ground state.", "The magnetic order is undecided, since the lowest states are too close to rank with confidence. DFT often gives a metal weak moments that the real one lacks, so this one's may not be real."]}, "run_times": {"this_property": ["Our DFT code, r²SCAN single point with Bader charges (6 atoms, 1,024 k-points, spin-polarised): 65 s on 4 vCPUs (AMD EPYC)."]}}